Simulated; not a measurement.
{"formula": "La2Ni2In", "space_group": "Pbam", "property": "Bader charges", "method": {"name": "r²SCAN, with Bader's analysis of the density", "program": "our DFT code", "known_error": "In our tests on over 100 crystals, our DFT code's and VASP's mean charges of an element differed by 0.01 e in the median, and by about 0.3 e at most, in perchlorates, where our DFT code's match a calculation with all the electrons."}, "notes": ["Sites are numbered by element in the order of the structure's list, and are given only where an element's atoms differ by 0.05 e or more.", "A Bader charge is not an oxidation state: in a salt it's usually smaller, and in an alloy it also counts how the atoms share the space.", "Our own script averages the atoms' charges, and gives any maximum of the density on a bond between two like atoms of a non-metal or metalloid to those atoms.", "Electrons between the atoms, as in an electride, count as an atom's unless the density has a maximum there."], "values": {"mean_charges_e": {"La": 1.28, "Ni": -0.91, "In": -0.73}, "charges_of_unlike_sites_e": {"La1": 1.25, "La2": 1.31, "Ni1": -0.87, "Ni2": -0.95}, "mean_basin_volumes_Å3": {"La": 22.9, "Ni": 19.2, "In": 30.3}}, "structure": {"cell": {"a": 7.619, "b": 15.439, "c": 3.889}, "sites": [["La", "4g", 0.1099, 0.2162, 0], ["La", "4g", 0.2445, 0.9641, 0], ["Ni", "4h", 0.0551, 0.0744, 0.5], ["Ni", "4h", 0.1912, 0.8185, 0.5], ["In", "4h", 0.0737, 0.6284, 0.5]], "relaxed_in": "r²SCAN", "starting_structure": "a calculated one from the Materials Project"}, "ground_state": {"method": "r²SCAN", "program": "our DFT code", "energy_above_hull_meV_per_atom": 0, "magnetic_order": "none"}, "run_times": {"this_property": ["Our DFT code, r²SCAN single point with Bader charges (20 atoms, 200 k-points): 63 s on 16 vCPUs (Intel Xeon)."]}}